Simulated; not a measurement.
{"fragment": "CH3CH2CH3", "formula": "C3H8", "face": "Rh(111)", "about": "Part of a network of reactions for the thermal atomic layer deposition of Rh on itself. The slab was cut from the crystal at rev-vdW-DF2's lattice (a = 3.811 Å), and is 6.6 Å thick, with its lowest 50% of atoms held. In rev-vdW-DF2's tests of this slab with Cl, CO and an adatom, a finer k-mesh than the energies' moved an energy of adsorption by up to 0.01 eV (0.6%), a wider cell (where the site was the same) by 0.04 eV (2.1%), and more held layers by 0.06 eV (3.0%), where the percentages are of those energies' mean size. The clean slab has no moment in rev-vdW-DF2, but r²SCAN+rVV10 has a magnetic state that is 3 meV an atom lower, which isn't used.", "method": "Plane-wave PAW DFT. rev-vdW-DF2 made the structures and vibrations, from starts that learned potentials proposed, and r²SCAN+rVV10, optB88-vdW and RPBE are single points on those structures. optB88-vdW is close kin to rev-vdW-DF2, so their agreement shows little, and RPBE has no dispersion, so it binds large fragments too weakly. A star marks what is adsorbed. Each fragment is alone in its cell on a clean face, where a film that grows is crowded and rough. Energies are electronic, with no zero-point energy unless they say so. The slab is Rh64, with its lowest 32 atoms held, in a cell of 1.01 nm² by 25 Å, with a dipole correction. Its k-mesh is 2×2 shifted for structures and 3×3 shifted for energies, which are extrapolated from a Gaussian smearing of 0.2 eV. Each energy had a search for lower electronic states. rev-vdW-DF2's also tested for a magnet, and the other methods have spin only where it found one. Free molecules and solids were relaxed in rev-vdW-DF2 too, in cells and meshes of their own, and each method has one cutoff for them and the slab. Atoms count as bonded within 1.22 times the sum of their covalent radii plus 0.1 Å, and hollows of different stacking aren't told apart. Wavenumbers are with the slab held still, so by the reduced mass the stretch of a bond to one of its atoms is too low, by up to about half where that atom is much the lighter.", "search": "The learned potential PET-MAD relaxed 48 starts, which were made by docking it at random sites. It then tried 32 changes to the lowest. Another learned potential relaxed 96 more starts. DFT relaxed 5 of the proposed structures.", "known_errors": ["Against 9 binding energies of H, O and small molecules on Ru, Rh and Ir, derived from measurements, the mean absolute error was 0.33 eV (29% of the mean size) in rev-vdW-DF2, 0.49 (43%) in r²SCAN+rVV10, 0.33 (29%) in optB88-vdW and 0.29 (25%) in RPBE. In rev-vdW-DF2, all of them were too strong. RPBE's error is mostly that of NH₃ and two alkanes, which it binds too weakly or not at all. In rev-vdW-DF2, 7 differences between them of over 0.2 eV (0.61 on average) were 25% off, and 100% had the right sign. So rev-vdW-DF2 missed our pass mark (0.2 eV and 25%, with differences under 50% off and 85% right in sign). Trends between faces are barely tested. No measured case had a halogen, a precursor or a large ligand, or was on Mo or a compound.", "A random 75 early fragments were searched again, about three times as hard and from another seed. In rev-vdW-DF2 that found a state over 0.1 eV lower (3% of a mean formation energy) in 6 of them, by at most 0.8 eV. The larger ones among them had had about 50 to 65 starts on PET-MAD, where later ones have 112."], "adsorption_energy_eV": {"reaction": "CH3CH2CH3(g) → CH3CH2CH3*", "rev-vdW-DF2": -0.43, "r²SCAN+rVV10": -0.58, "optB88-vdW": -0.5, "RPBE": 0.29, "range": "0.87 eV, 193% of their mean size (0.15 eV without RPBE)", "signs": "differ, but only by RPBE's"}, "formation_energy_eV": {"reaction": "3 CH4(g) → CH3CH2CH3* + 2 H2(g)", "rev-vdW-DF2": 0.91, "r²SCAN+rVV10": 0.93, "optB88-vdW": 0.83, "RPBE": 1.9, "range": "1.07 eV, 94% of their mean size (0.10 eV without RPBE)", "signs": "agree"}, "desorption": {"about": "Whole, by detailed balance with an ideal gas, assuming that every collision sticks with no barrier, on 15 sites a nm². It may react sooner. The adsorbate's atoms vibrate harmonically on a rigid slab, with imaginary modes and those under 50 cm⁻¹ raised to that, which understates the entropy of what is loosely bound.", "°C": [200, 300, 400], "rev-vdW-DF2_zero_point_change_on_adsorbing_eV": -0.03, "free_energy_of_adsorption_at_10_Pa_eV": {"rev-vdW-DF2": [0.64, 0.86, 1.07], "r²SCAN+rVV10": [0.49, 0.71, 0.93], "optB88-vdW": [0.56, 0.78, 1.0]}, "log10_rate_constant_per_s": {"rev-vdW-DF2": [10.9, 11.6, 12.1], "r²SCAN+rVV10": [9.3, 10.3, 10.9], "optB88-vdW": [10.1, 10.9, 11.5], "range": [1.6, 1.3, 1.2]}, "unbound_at_this_structure_or_too_weakly_bound_for_a_rate_in": ["RPBE"]}, "in_rev-vdW-DF2": {"bonded": "no bond to the slab", "bonds_to_the_slab_Å": "none, and the nearest contact is 2.21 Å", "own_bonds_Å": {"C1–C5": 1.52, "C5–C8": 1.52}, "bader_charge_e": 0.0, "bader_charges_e": {"C1": 0.02, "C5": 0.06, "C8": 0.02}, "work_function_eV": {"clean": 5.43, "with_it": 4.96}, "largest_move_of_a_slab_atom_Å": 0.02, "wavenumbers_cm-1": "32 48 57 84 93 147 239 292 367 693 859 862 896 1040 1129 1137 1216 1301 1340 1356 1376 1401 1421 1422 1437 2626 2822 2829 2940 2956 2963 2999 2999", "structure_Å": "C1 0.00 0.00 3.30; H2 0.05 -0.53 4.27; H3 0.01 -0.78 2.51; H4 0.91 0.60 3.19; C5 -1.26 0.84 3.20; H6 -1.26 1.39 2.22; H7 -1.25 1.65 3.96; C8 -2.54 0.03 3.32; H9 -2.60 -0.49 4.29; H10 -3.44 0.65 3.21; H11 -2.58 -0.75 2.53"}, "run_times": ["a search for a fragment's poses with the learned potential PET-MAD (75 atoms): 161 s on 16 vCPUs (AMD EPYC).", "relaxations with a learned potential, and not DFT (75 atoms): 16 s on one shared H100.", "rev-vdW-DF2 relaxation of a slab, 6 runs (64 to 75 atoms): 27 to 255 s each on 16 vCPUs (AMD EPYC).", "rev-vdW-DF2 single point on a slab, with a search for lower electronic states, 3 runs (64 to 75 atoms): 18 to 289 s each on 16 vCPUs (AMD EPYC).", "r²SCAN+rVV10 single point on a slab, with a search for lower electronic states, 2 runs (64 to 75 atoms): 101 to 132 s each on 16 vCPUs (AMD EPYC).", "optB88-vdW single point on a slab, with a search for lower electronic states, 2 runs (64 to 75 atoms): 40 to 52 s each on 16 vCPUs (AMD EPYC).", "RPBE single point on a slab, with a search for lower electronic states, 2 runs (64 to 75 atoms): 29 to 44 s each on 16 vCPUs (AMD EPYC).", "rev-vdW-DF2 force constants of an adsorbate by finite differences in the DFT code, 2 runs (75 atoms): 400 to 453 s each on 16 vCPUs (AMD EPYC)."]}